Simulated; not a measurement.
{"formula": "Sr2Fe(CN)2", "space_group": "Ibam", "property": "Mössbauer parameters", "of": {"nucleus": "57Fe"}, "method": {"name": "r²SCAN", "program": "dft", "known_error": "In our tests its isomer shifts missed 37 measured ones by 0.07 mm/s on average, and its splittings were typically a quarter off, but far more in FeSi, FeP and FeSe and where d orbitals are nearly degenerate."}, "notes": ["The parameters are for atoms at rest. Velocities are for the γ ray of 14.41 keV. The splitting has the sign of eQVzz, for the excited level's tabulated quadrupole moment Q of +160 mb (Stone, IAEA, INDC(NDS)-0833, 2021).", "The isomer shift is against α-iron, at room temperature, from the density at the nucleus by a straight line that is fitted to the measured shifts of 37 sites.", "The remaining notes are on the crystal's structure and ground state.", "r²SCAN puts the magnetic metals Cr, Fe and Co too low in energy beside many of their compounds, so this crystal's energy above the hull may be too high."], "structure": {"cell": {"a": 7.563, "b": 10.379, "c": 5.093}, "sites": [["Sr", "8j", 0.1563, 0.35, 0], ["Fe", "4a", 0, 0, 0.25], ["C", "8j", 0.1577, 0.0717, 0], ["N", "8j", 0.1831, 0.6203, 0]], "relaxed_in": "r²SCAN", "starting_structure": "a calculated one, made by putting other elements into a structure from the Materials Project or the Crystallography Open Database and relaxing it with the learned potential PET-OMat"}, "values": {"sites": {"Fe": {"isomer_shift_mm_per_s": -0.04, "quadrupole_splitting_mm_per_s": -1.39, "Vzz_1e21_V_per_m2": -8.35, "asymmetry": 0.1, "Vzz_axis": "along a"}}}, "ground_state": {"method": "r²SCAN", "program": "dft", "energy_above_hull_meV_per_atom": 8, "magnetic_order": "none"}, "notes_on_the_results": {"notes": ["By Löwdin's projections, Fe's d orbitals hold 6.87 electrons, and dxy + dx²−y² − (dxz + dyz)/2 − dz² is −0.17, with z along the axis of Vzz. These counts move charge from anions to cations, so they compare only between sites with like neighbours, and to about 0.03 electron. A positive imbalance makes Vzz more positive, but uneven p orbitals, which aren't counted, often outweigh it.", "The remaining notes are on the crystal's structure and ground state.", "At its size, the gap in r²SCAN is typically 20 to 40% too narrow, by our tests, and can be under half the real one."]}, "run_times": {"this_property": ["r²SCAN single point with electric field gradients (14 atoms, 192 k-points): 12 s on 4 vCPUs (AMD EPYC).", "r²SCAN single point (14 atoms, 192 k-points): 17 s on 4 vCPUs (AMD EPYC).", "Together these used 1.9 vCPU-minutes."]}}